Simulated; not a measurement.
{"formula": "NaSbS2", "space_group": "C2/c", "property": "relaxed structure and ground state", "method": {"name": "vdW-DF2", "program": "VASP 6.6.1", "in_general": "The crystal is relaxed with density functional theory in VASP, a plane-wave PAW code, using vdW-DF2, a nonlocal van der Waals functional, with spin. DFT starts from a learned potential's guess (PET-MAD or PET-OMat) where that lies near the starting structure, and from the starting structure too where the guess goes far. A few collinear magnetic orders are tried wherever a moment survives, and the relaxation keeps the starting symmetry unless such an order lowers it. All this is at 0 K, for perfectly ordered crystals, without zero-point energy, spin–orbit coupling or a Hubbard U. VASP gives the energies, forces and stresses, and our own optimiser moves the atoms and the cell, with the stress corrected for the finite cutoff.", "caveats": ["It was published in P-1, but has C2/c within 0.1 Å."]}, "values": {"volume_Å3_per_atom": 26.17, "density_g_per_cm3": 3.31, "formation_energy_eV_per_atom": -0.81, "band_gap_eV": 1.07, "least_direct_gap_eV": 1.14, "magnetic_order": "none"}, "structure": {"cell": {"a": 8.364, "b": 8.552, "c": 7.111, "beta": 124.6}, "sites": [["Na", "4e", 0, 0.1305, 0.25], ["Sb", "4e", 0, 0.5961, 0.25], ["S", "8f", 0.2269, 0.4042, 0.2436]], "relaxed_in": "vdW-DF2", "starting_structure": "a measured one from the Crystallography Open Database", "before_relaxation": {"space_group": "P-1", "cell": {"a": 5.825, "b": 5.828, "c": 6.833, "alpha": 113.46, "beta": 113.48, "gamma": 90.07}, "sites": [["Na", "2i", 0.1338, 0.3684, 0.2495], ["Sb", "2i", 0.3972, 0.1027, 0.75], ["S", "2i", 0.1907, 0.8681, 0.2594], ["S", "2i", 0.3681, 0.6909, 0.7601]]}}, "measured": ["Measured at an unlisted temperature, in space group P-1: a = 5.825 Å, b = 5.828 Å, c = 6.833 Å, α = 113.46°, β = 113.48° and γ = 90.07° (Zhurnal Strukturnoi Khimii 20, 148, 1979; COD 1530128). The relaxed volume is 9.2% larger. The relaxed crystal is more symmetric than the measured one: its cell's shape differs by strains of up to 1.9%, and its atoms are displaced by up to 0.07 Å."], "notes_on_the_results": {"notes": ["Relaxed NaSbS₂: space group C2/c, 8 atoms in the primitive cell, 26.17 Å³ per atom, 3.31 g/cm³", "The crystal began in space group P-1 with 8 atoms in the primitive cell, and ended within 0.03 Å of this higher symmetry.", "Neighbours: Na has 6 S (2 at 2.97, 2 at 2.99 and 2 at 3.03 Å) [NaS₆ octahedron, angles 79 to 99°]. Sb has 4 S (2 at 2.53 and 2 at 2.89 Å, the nearest two 99° apart) [SbS₄, with angles of 88, 92, 99 and 180°]. S has 2 Sb at 2.53 and 2.89 Å and 3 Na (1 at 2.97, 1 at 2.99 and 1 at 3.03 Å). The shortest Sb–Sb distance is 3.92 Å and Na–Sb 3.98 Å.", "DFT ends in this structure both from the starting structure and from a learned potential's guess.", "Formation energy: −0.810 eV per atom, from bcc Na (space group Im-3m), rhombohedral Sb (space group R-3m) and orthorhombic S₈ (space group Fddd).", "Magnetism: no moments survive from a start with parallel spins.", "Band gap (vdW-DF2): 1.07 eV, indirect, from the zone-boundary point k = (0, 1, 0) to the zone-boundary point k = (1, 0, −0.5). The least direct gap is 1.14 eV, at the zone-boundary point k = (0, 1, 0). Here k is in the reciprocal axes of the conventional cell."]}, "run_times": {"this_calculation": ["VASP, vdW-DF2 single point, 2 runs (8 atoms, spin-polarised, light settings): 52 s (36 k-points) and 56 s (3×3×3 k-mesh) on 16 vCPUs (AMD EPYC).", "The learned potential PET-OMat, finite-difference Hessian to precondition DFT's relaxation, 3 runs (8 atoms): 11 to 12 s each on 4 vCPUs (AMD EPYC), summing to 34 s.", "VASP, vdW-DF2 relaxation, 3 runs (8 atoms): from 59 s (3×3×3 k-mesh, 5 steps) to 8.1 min (100 k-points, 6 steps) on 16 vCPUs (AMD EPYC), summing to 12 min.", "VASP, vdW-DF2 single point with band energies (8 atoms, 4×4×4 k-mesh, bands at 283 k-points): 3.7 min on 16 vCPUs (AMD EPYC).", "Together these used 4.7 vCPU-hours."]}}